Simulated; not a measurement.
{"formula": "Ga3AlAs4", "space_group": "P-43m", "property": "a dopant's or impurity's charge states, levels and formation energy", "of": {"defect": "Sb on As's site"}, "series": ["Guests on As's site in Ga3AlAs4 (P-43m)", "Sb on As's site in different crystals"], "results": {"r²SCAN": {"method": {"name": "r²SCAN supercell at one k-point, searched from several starting structures in PBEsol, corrected for its size, and set against HSE06's band edges, with the energies of the states that are stable or nearly so from a larger supercell of 96 atoms at four k-points", "program": "VASP 6.6.1 for the supercells and the alignment of the band edges, and our DFT code for the host's permittivities, gap in HSE06 and competing phases, with our own scripts for the search, the relaxations and the size correction", "known_error": "As it's run here, against 16 measured levels of s and p elements on a site (12 in Si or Ge), this method was 0.09 eV off on average, or 7% of the gap (34% at worst), where guessing mid-gap is 31% off. That passed our mark. It gave no value for 2 more. The tests of the method as it's run here weren't blind: the calculation, and our rules for which values count, were refined after results on those cases had been seen, though nothing was fitted to them. Formation energies were checked only for 8 interstitial 3d metals in Si, and were 0.43 eV (16%) from measured ones on average, and mostly too low.", "formation_energies": "They are VASP's, all lowered by 0.01 eV, which is our DFT code's difference from it on single points at a charge of 0, each with its own elements. That is because VASP's PAW files here are lighter."}, "values": {"host_band_gap_in_HSE06_eV": 1.67, "stable_charges": [0], "transition_levels": [], "formation_energy_with_fermi_level_at_valence_band_top_eV": {"0": 0.32}, "formation_energy_with_fermi_level_in_mid_gap_eV": 0.32, "growth_for_these_energies": {"favours_the_defect": "most", "chemical_potentials_from_elements_at_0_K_eV": {"Sb": 0.0, "As": -0.43}, "in_equilibrium_with": ["solid GaSb from the Materials Project", "solid GaAs from the Materials Project"]}}, "bader_charges": {"method": "Bader's partition of r²SCAN's density in our DFT code, on VASP's structures and spins, in units of e. They are usually much smaller than formal charges.", "by_the_cell's_charge": {"0": {"guest": -0.79, "atom_that_it_replaces": -1.1, "nearest_neighbours": [{"element": "Ga", "count": 3, "mean_charge": 0.67, "in_the_perfect_crystal": 0.77}, {"element": "Al", "count": 1, "mean_charge": 2.06, "in_the_perfect_crystal": 2.1}]}}}, "second_code": {"method": "Our DFT code repeated the stable states in r²SCAN as single points on VASP's structures and spins, with its own PAW files and its own energies of the elements. It then searched each for a lower electronic state, with the spin free and the atoms held. The structures, the band edges, any change in a larger supercell and any hydrogen-like estimate are taken from the first calculation, so those aren't checked.", "formation_energy_from_the_elements_in_mid_gap": {"VASP_eV": 0.77, "dft_eV": 0.75, "difference_as_percent": -1.4}, "search_by_charge": {"0": "It found no state more than 0.05 eV lower."}}}, "HSE06": {"method": {"name": "HSE06 supercell at one k-point, with the atoms relaxed from where r²SCAN left them after a search in PBEsol, and corrected for its size, with r²SCAN's changes of energy in a larger supercell of 96 atoms at four k-points", "program": "Our DFT code, after the semilocal runs in VASP 6.6.1, with our own scripts for the search, the relaxations and the size correction", "known_error": "As it's run here, against 18 measured levels of s and p elements on a site (13 in Si or Ge), this method was 0.08 eV off on average, or 9% of the gap (36% at worst), and mostly too high, where guessing mid-gap is 32% off. That passed our mark. The tests of the method as it's run here weren't blind: the calculation, and our rules for which values count, were refined after results on those cases had been seen, though nothing was fitted to them."}, "values": {"host_band_gap_eV": 1.67, "stable_charges": [0], "transition_levels": []}}, "DD-RSH-CAM": {"method": {"name": "DD-RSH-CAM supercell at one k-point, with the atoms relaxed from where r²SCAN left them after a search in PBEsol, and corrected for its size, with r²SCAN's changes of energy in a larger supercell of 96 atoms at four k-points", "program": "Our DFT code, after the semilocal runs in VASP 6.6.1, with our own scripts for the search, the relaxations and the size correction", "known_error": "As it's run here, against 16 measured levels of s and p elements on a site (13 in Si or Ge), this method was 0.10 eV off on average, or 10% of the gap (42% at worst), and mostly too high, where guessing mid-gap is 31% off. That passed our mark. It gave no value for 2 more. The tests of the method as it's run here weren't blind: the calculation, and our rules for which values count, were refined after results on those cases had been seen, though nothing was fitted to them."}, "values": {"host_band_gap_eV": 1.89, "stable_charges": [0], "transition_levels": []}}}, "agreement": "The functionals r²SCAN, HSE06 and DD-RSH-CAM agree that this defect stays neutral, with no donor or acceptor level. These results aren't independent: the hybrids start from r²SCAN's structures and spins, or from each other's, and try no other charge, and r²SCAN takes HSE06's band edges.", "formation_energy_from_the_elements_in_mid_gap": {"about": "The guest comes from its element at 0 K, and any atom that it replaces returns to its own, so no compound limits their chemical potentials. The Fermi level is in the middle of HSE06's gap, and each method has its own lowest charge there. The elements have r²SCAN's structures and magnetic orders in each method, but for weak moments and moves worth under 0.05 eV, and any change that r²SCAN found in a larger supercell is added in each. Unless it's noted otherwise, the r²SCAN and rev-vdW-DF2 values are VASP's, shifted by our DFT code's difference from it on single points in r²SCAN. The HSE06 value comes from the same code and supercells as its levels, with no dispersion forces. The rev-vdW-DF2 value comes from single points in VASP on r²SCAN's structures and spins, at each charge within 0.5 eV of the lowest in r²SCAN. HSE06's and rev-vdW-DF2's formation energies haven't been checked against measurements.", "r²SCAN": {"program": "VASP, shifted towards our DFT code", "charge": 0, "energy_eV": 0.75}, "HSE06": {"program": "our DFT code", "charge": 0, "energy_eV": 0.74, "by_charge_with_fermi_level_at_valence_band_top_eV": {"0": 0.74}}, "rev-vdW-DF2": {"program": "VASP, shifted towards our DFT code", "charge": 0, "energy_eV": 0.83}, "agreement": {"on_the_sign": "they agree", "spread_eV": 0.09, "spread_as_percent_of_the_mean_size": 12}}, "explaining_quantities": {"about": "These are for the first supercell, and the charges that came out stable, except those whose energy is only an estimate. Each functional relaxes from the last one's structure, and stops once it's predicted to gain under 8 meV more (16 in r²SCAN, after its first step), so distances may be a few hundredths of an Å off its own minimum, or still the last one's. One k-point can split bonds that should be equal, by as much as 6% for a soft centre in a narrow gap, and so a splitting of that size doesn't show a real distortion. A guest's move off its site may be false too. Orbitals are Kohn–Sham ones at the supercell's one k-point, which misses the band edges, and count from that functional's own valence-band top with no correction for the cell's charge, so they aren't transition levels. The nearest atoms needn't all be bonded.", "host_band_edges_on_r²SCAN's_structure_with_the_mean_potentials_aligned": {"r²SCAN": {"valence_band_top_eV": 0.0, "conduction_band_bottom_eV": 1.28}, "HSE06": {"valence_band_top_eV": -0.18, "conduction_band_bottom_eV": 1.49}}, "host_static_permittivity_in_r²SCAN_principal_values": [12.6, 12.6, 12.6], "r²SCAN": {"moments_and_shares": "within VASP's atomic spheres", "nearest_atoms_of_the_replaced_atom_Å": {"Al": [2.45], "Ga": [2.46, 2.46, 2.46]}, "by_charge": {"0": {"no_atom_moved_in_this_functional": true, "nearest_atoms_Å": {"Ga": [2.59, 2.59, 2.59], "Al": [2.6]}, "guest_off_its_site_Å": 0.0, "largest_move_of_a_host_atom_Å": 0.15, "the_cell's_moment_μB": 0, "highest_filled_orbital": {"eV": -0.56, "percent_on_the_guest": 9}, "lowest_empty_orbital": {"eV": 1.91, "percent_on_the_guest": 1}}}}, "HSE06": {"moments_and_shares": "Hirshfeld's and Voronoi's, in our DFT code", "nearest_atoms_of_the_replaced_atom_Å": {"Al": [2.45], "Ga": [2.46, 2.46, 2.46]}, "by_charge": {"0": {"no_atom_moved_in_this_functional": true, "nearest_atoms_Å": {"Ga": [2.59, 2.59, 2.59], "Al": [2.6]}, "guest_off_its_site_Å": 0.0, "largest_move_of_a_host_atom_Å": 0.15, "the_cell's_moment_μB": 0, "highest_filled_orbital": {"eV": -0.6, "percent_on_the_guest": 9}, "lowest_empty_orbital": {"eV": 2.25, "percent_on_the_guest": 2}}}}, "DD-RSH-CAM": {"moments_and_shares": "Hirshfeld's and Voronoi's, in our DFT code", "nearest_atoms_of_the_replaced_atom_Å": {"Al": [2.45], "Ga": [2.46, 2.46, 2.46]}, "by_charge": {"0": {"no_atom_moved_in_this_functional": true, "nearest_atoms_Å": {"Ga": [2.59, 2.59, 2.59], "Al": [2.6]}, "guest_off_its_site_Å": 0.0, "largest_move_of_a_host_atom_Å": 0.15, "the_cell's_moment_μB": 0, "highest_filled_orbital": {"eV": -0.58, "percent_on_the_guest": 9}, "lowest_empty_orbital": {"eV": 2.29, "percent_on_the_guest": 2}}}}}, "structure": {"host": {"relaxed_in": "r²SCAN", "relaxed_by": "our DFT code", "cell": {"a": 5.671}, "sites": [["Ga", "3c", 0, 0.5, 0.5], ["Al", "1a", 0, 0, 0], ["As", "4e", 0.2498, 0.2498, 0.2498]], "starting_structure": "an ordered model of a disordered alloy, made by putting other elements into a structure from the Materials Project or the Crystallography Open Database and relaxing it with the learned potential PET-OMat"}, "defect_in_r²SCAN": {"supercell_vectors_Å": [[-5.671, -5.671, 5.671], [-5.671, 5.671, 5.671], [-5.671, 0.0, -11.342]], "the_16_nearest_atoms_from_the_guest_by_charge_Å": {"0": [["Ga", -1.48, 1.5, 1.49], ["Ga", 1.49, -1.49, 1.5], ["Ga", 1.49, 1.5, -1.49], ["Al", -1.5, -1.5, -1.5], ["As", -2.85, 0.0, 2.85], ["As", 2.86, 0.0, -2.85], ["As", -2.86, 0.0, -2.86], ["As", -2.86, -2.86, 0.0], ["As", 0.0, -2.86, -2.86], ["As", 2.86, -2.86, 0.0], ["As", -2.86, 2.87, 0.0], ["As", 0.0, -2.86, 2.87], ["As", 0.0, 2.87, -2.86], ["As", 2.87, 0.0, 2.87], ["As", 2.87, 2.87, 0.0], ["As", 0.0, 2.87, 2.87]]}}}, "notes": {"on all the methods": ["Charges from +2 to −2 were calculated, in a supercell of 48 atoms whose images lie 9.8 Å apart. There, at one mean-value k-point, away from Γ, VASP relaxed 22 defect structures with PBEsol, and then, with r²SCAN, the best at each charge that the defect held. A relaxation stops, often at its first step in the second functional, once it is predicted to gain under 4 meV more in the first or 8 meV in the second (16 after its first step), and that gain is counted. One that runs out of steps may have up to 50 meV left. The size correction (after Kumagai and Oba) uses a static permittivity of 12.6. Of the structures in PBEsol, 4 began from random distortions, at a charge of 0. Where PBEsol left other forms near the best there, the lowest few were relaxed in r²SCAN too. That stage found no clearly lower state that is counted.", "At a charge of 0, it has 3 Ga at 2.59 Å and 1 Al at 2.60 Å, where As had 1 Al at 2.45 Å and 3 Ga at 2.46 Å.", "An electron that might trap itself beside it wasn't sought.", "Only the nearest neighbours are listed, so longer bonds may be left out.", "Every value leaves out spin–orbit coupling, which in r²SCAN narrows the host's gap by 0.10 eV (8%).", "The host was relaxed with its symmetry kept. On a coarser k-mesh that both codes took, VASP's gap with the supercell's PAW files differs from our DFT code's in HSE06 by −0.017 eV (−1.0%), and in DD-RSH-CAM by −0.084 eV (−4.5%). The conduction-band bottom is set by our DFT code's gap, so depths below it from VASP's cells would change by as much against VASP's own.", "DD-RSH-CAM's share of exact exchange comes from the electronic permittivity in r²SCAN, and wasn't made self-consistent. Fitted to the screening in the random-phase approximation on r²SCAN's bands, its inverse range is 1.20 Å⁻¹.", "The search can still miss a lower structure. In 91 settled defects of a random sample, twelve further random starting structures at each charge that they held lowered the least energy at some Fermi level by over 0.1 eV in 11, in r²SCAN's first supercell. The median of those falls was 0.4 eV (17% of the gap), and the largest 1.9 eV. Counting unstable charges too, 27 of 424 states fell by over 0.1 eV. This record's values include no such further random structures.", "To scale any error here, 0.1 eV is 6% of this crystal's gap in HSE06. The tests and other runs of ours that the methods' notes cite mostly used earlier builds of the programs."], "on r²SCAN": ["Aligned by the mean electrostatic potential, HSE06's valence-band top lies 0.18 eV below r²SCAN's, and its conduction-band bottom 0.21 eV above r²SCAN's, whose gap is 1.28 eV with the supercell's settings. Unless it is said below, a deep level stays put while those edges move, so its depth changes by that edge's shift.", "With r²SCAN, VASP also relaxed the states that are stable or nearly so in a larger supercell, of 96 atoms whose images lie 13.9 Å apart, and corrected them likewise. That changed their energies by +0.01 eV at 0. In that cell they and the perfect crystal were last relaxed with four k-points in place of one, which by itself changed their energies by up to 0.01 eV. The results include those changes, while the structures are the first cell's. Any other charge takes the change of the nearest one that was repeated. Counting from the valence-band top, the first cell alone gave no level in the gap.", "The defect is neutral at every Fermi level, with no level in the gap.", "These energies put the crystal 3 meV per atom above its competing phases of other formulas, which is within the functional's error, so it is taken as level with them, which narrows the chemical potentials' range or fixes them.", "The chemical potentials rest on energies at 0 K in r²SCAN, by our DFT code, of the elements, the host and any competing phases, each relaxed within its symmetry and searched for lower magnetic states in small cells. Those phases were picked from lists of known and predicted crystals by earlier calculations and learned potentials' estimates, so one may have been missed. Unmeasured cells that seem to be only the host with a little of the guest weren't counted.", "The formation energy depends only on the difference between the two chemical potentials, and other pairs may give the same."], "on HSE06": ["Our DFT code then relaxed the perfect cell and one of the defect's structures in HSE06, on the same lattice. The perfect cell's atoms hardly moved. The valence-band top and the gap of 1.67 eV are HSE06's by our DFT code for the crystal's own cell, whose atoms were relaxed likewise, but on a k-mesh and with its symmetry kept. That hardly changed the gap.", "At each structure's end our DFT code searched for a lower electronic state, with the net spin free. The atoms were held in that search, so it can miss a state that is lower only once they have moved. For the states that count it found none more than 0.03 eV lower.", "With r²SCAN, VASP also relaxed the states that are stable or nearly so in a larger supercell, of 96 atoms whose images lie 13.9 Å apart, and corrected them likewise. That changed their energies by +0.01 eV at 0. In that cell they and the perfect crystal were last relaxed with four k-points in place of one, which by itself changed their energies by up to 0.01 eV. HSE06 wasn't run in that cell, and its energies at those charges are given the same changes. Any other charge takes the change of the nearest one that was repeated.", "The defect is neutral at every Fermi level, with no level found in the gap. No positive state was found to be stable in the gap. No negative state was found to be stable in the gap.", "Counting from the valence-band top, the study from r²SCAN's energies, in the same gap, has no level in the gap.", "The defect's own relaxation in HSE06 gained 0.00 eV at 0."], "on DD-RSH-CAM": ["Our DFT code then relaxed the perfect cell and one of the defect's structures in DD-RSH-CAM, on the same lattice. The perfect cell's atoms moved by up to 0.01 Å, which gained 0.01 eV, and the defect's structures were given the same moves beforehand. The valence-band top and the gap of 1.89 eV are DD-RSH-CAM's by our DFT code for the crystal's own cell, whose atoms were relaxed likewise, but on a k-mesh and with its symmetry kept. That widened the gap by 0.01 eV. DD-RSH-CAM's share of exact exchange falls from 100% at short range to 9% at long range, which is the inverse of the crystal's electronic permittivity, and is half way between at 0.4 Å.", "At each structure's end our DFT code searched for a lower electronic state, with the net spin free. The atoms were held in that search, so it can miss a state that is lower only once they have moved. For the states that count it found none more than 0.03 eV lower.", "With r²SCAN, VASP also relaxed the states that are stable or nearly so in a larger supercell, of 96 atoms whose images lie 13.9 Å apart, and corrected them likewise. That changed their energies by +0.01 eV at 0. In that cell they and the perfect crystal were last relaxed with four k-points in place of one, which by itself changed their energies by up to 0.01 eV. DD-RSH-CAM wasn't run in that cell, and its energies at those charges are given the same changes. Any other charge takes the change of the nearest one that was repeated.", "The defect is neutral at every Fermi level, with no level found in the gap. No positive state was found to be stable in the gap. No negative state was found to be stable in the gap.", "Counting from the valence-band top, the study from r²SCAN's energies, in HSE06's gap of 1.7 eV, has no level in the gap.", "The defect's own relaxation in DD-RSH-CAM gained 0.00 eV at 0."]}, "run_times": ["HSE06 single point, with a search for lower states, in our DFT code (48 atoms): 113 s on 8 vCPUs (AMD EPYC).", "HSE06 relaxation, with a search for lower states, in our DFT code, 2 runs (48 atoms): 70 to 240 s each on 8 vCPUs (AMD EPYC, Intel Xeon).", "HSE06 band edges of the host in our DFT code (8 atoms): 5 s on 16 vCPUs (AMD EPYC).", "HSE06 relaxation of the host's own cell in our DFT code (8 atoms): 14 s on 8 vCPUs (AMD EPYC).", "HSE06 band edges of the host in our DFT code (8 atoms): 12 s on 8 vCPUs (AMD EPYC).", "DD-RSH-CAM single point, with a search for lower states, in our DFT code (48 atoms): 141 s on 8 vCPUs (AMD EPYC).", "DD-RSH-CAM relaxation, with a search for lower states, in our DFT code, 2 runs (48 atoms): 105 to 146 s each on 8 vCPUs (AMD EPYC).", "DD-RSH-CAM band edges of the host in our DFT code (8 atoms): 8 s on 16 vCPUs (AMD EPYC).", "DD-RSH-CAM relaxation of the host's own cell in our DFT code (8 atoms): 29 s on 8 vCPUs (Intel Xeon).", "DD-RSH-CAM band edges of the host in our DFT code (8 atoms): 76 s on 8 vCPUs (Intel Xeon).", "HSE06 single point of a reference in our DFT code, 2 runs (2 atoms): 18 to 28 s each on 8 vCPUs (AMD EPYC).", "r²SCAN single point, with a search for lower states, in our DFT code, 2 runs (48 atoms): 27 to 38 s each on 8 vCPUs (AMD EPYC).", "r²SCAN single point of a reference in our DFT code, 2 runs (2 atoms): 5 s each on 8 vCPUs (AMD EPYC)."]}